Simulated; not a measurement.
{"formula": "LiInAs", "space_group": "P-3m1", "property": "refractive index and optical absorption", "method": {"name": "r²SCAN by independent particles, moved to HSE06's gap, without excitons, local fields, phonons or spin–orbit coupling", "program": "dft", "known_error": "In our tests on 54 crystals with direct gaps over 1.2 eV, it missed the refractive index measured below the gap by 3% on average, while Abbe numbers were about a quarter too high, and absorption near the edge was often only half the measured."}, "caution": "Some of these results are doubtful; see the notes after them.", "structure": {"cell": {"a": 4.212, "c": 8.925}, "sites": [["Li", "2d", "1/3", "2/3", 0.0937], ["In", "2c", 0, 0, 0.3434], ["As", "2d", "1/3", "2/3", 0.7945]], "relaxed_in": "r²SCAN", "starting_structure": "a guess, made by putting other elements into another crystal's structure, and relaxing or resizing it with learned potentials"}, "values": {"refractive_index_at_long_wavelengths": 3.32, "electronic_permittivity": 11.0, "refractive_index_at_589_nm": 3.83, "refractive_index_at_589_nm_by_polarisation": {"across c": 3.81, "along c": 3.89}, "birefringence_at_long_wavelengths": 0.274, "birefringence_at_589_nm": 0.072, "abbe_number": null, "onset_of_direct_absorption_at_1_per_μm_eV": 0.7, "onset_above_band_gap_eV": 0.25, "onset_of_direct_absorption_at_10_per_μm_eV": 2.03, "direct_absorption_at_589_nm_per_μm": 12, "efficiency_of_an_ideal_solar_cell_0.5_μm_thick_by_direct_absorption_percent": 9.9}, "ground_state": {"method": "r²SCAN", "program": "dft", "energy_above_hull_meV_per_atom": 0, "magnetic_order": "none"}, "notes_on_the_results": {"notes": ["Every transition is moved up by 0.18 eV, which makes the least direct gap 0.44 eV, as in HSE06. That is also its band gap.", "The transition across r²SCAN's least direct gap, at A, is allowed: its Kane energy 2|p|²/m is 2.79 eV, as a mean over polarisations (0.00 across c and 8.4 along c).", "Some polarisation reaches 1 per μm at 0.46 eV, and at 1.45 eV all of them do, a spread of 0.98 eV. By axis, it is first reached at 1.45 eV across c and 0.46 eV along c.", "Up to 7 eV, the mean ε₂, smoothed by 0.1 eV, has a peak of 20 at 4.2 eV.", "Light of 589 nm lies above the direct gap, so the index there is the real part of a complex one, which we haven't tested and which can change fast with the wavelength. The mean index rises by 0.1178 from 656 to 486 nm, for an Abbe number of 24.0, which doesn't count, since the crystal absorbs at or near those wavelengths.", "Sunlight (AM1.5G) offers 66.8 mA/cm² above the band gap of 0.44 eV, of which a film 500 nm thick on a mirror, with no reflection at its front, absorbs 56.9. With only the radiative loss of a perfect absorber with that gap, a film's efficiency would be 9.9%.", "The onsets share the error of HSE06's gap. In our tests on 27 semiconductors to which it gave under 1 eV, HSE06 missed the measured gap by 0.2 eV on average.", "The remaining notes are on the crystal's structure and ground state.", "In r²SCAN, a gap as narrow as this crystal's is often half the real one, or less."]}, "run_times": {"this_property": ["HSE06 single point with band energies, 2 runs (6 atoms, 144 k-points, bands at 3 k-points): 21 s each on 16 vCPUs (Intel Xeon).", "r²SCAN single point with independent-particle optics (6 atoms, 243 k-points, 58 bands, k·p interpolation between the k-points): 29 s on 4 vCPUs (Intel Xeon).", "r²SCAN single point with independent-particle optics (6 atoms, 243 k-points, 1 k-point for the optics, 9 empty bands): 10 s on 4 vCPUs (Intel Xeon).", "Together these used 14 vCPU-minutes."]}}